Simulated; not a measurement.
{"formula": "Cs3PuS3", "space_group": "P-1", "property": "orbital make-up of the electronic states", "method": {"name": "r²SCAN+rVV10, with Löwdin's projections of the states", "program": "our DFT code", "known_error": "In our tests on 61 crystals, our DFT code and VASP agreed within 0.05 eV on a centre and 1 point on a share nine times in ten, but another choice of orbitals often changes a share by 10 to 60% of itself, and typically moves a centre by 0.1 eV, or by 0.3 for an early metal's d and 0.7 for a metal's p."}, "notes": ["Our DFT code projects the states on free atoms' orbitals, made orthogonal by Löwdin's method, and our own script averages over energy, so counts and shares are approximate.", "A shell's centre is the mean energy of the middle 80% of its filled states, over all its element's atoms, and its marks are the means around their 10% and 90% points. Its count includes its share of the bonds, so a formally empty shell has one too.", "Energies are from the valence-band top, and states are counted down to −12 eV, or −17 for Cs 5p, Pu 6d and S 3p. A shell may have gaps between its marks, so its centre is a mean and needn't be a level. Weight in a distant band can pull a mark far out, and the centre too.", "In reality the 5f states of Pu are much changed by spin–orbit coupling and by correlation, which are left out, so their figures are only a rough guide.", "The shares of the highest filled and the lowest empty state are means over any states that are degenerate with them. Those within 0.3 eV can differ, since a flatter band nearby can outweigh that state.", "The rest of the states lies in shells that aren't named, such as most elements' outer s, or in no orbital, as between the atoms. Most metals' empty p shells aren't projected on, so their neighbours' counts and shares take in part of that weight.", "The empty d shell of Cs isn't projected on, so the other atoms' shares take in part of that weight.", "The d shell of Pu is wide enough to take in part of the neighbours' states, so its weight in the filled states can be too high.", "These states are calculated without spin–orbit coupling, which would split Cs 5p.", "The remaining notes are on the crystal's structure and ground state.", "A partly filled 5f shell has several states in r²SCAN, and a calculation can end in one that is up to 0.1 eV per atom above the lowest, with another gap and another ranking of the magnetic orders. An order of the 5f electrons can distort a crystal far more here than it really does: in our tests it strained a cubic one by 3.5%.", "r²SCAN puts the filled 5f levels of plutonium too high and the empty ones too low, so the real gap may be much wider than r²SCAN's.", "With spin–orbit coupling a gap in r²SCAN+rVV10 is usually too narrow, so it needn't be nearer the real one than the gap without.", "r²SCAN+rVV10 can choose the wrong magnetic order, or give one to a crystal that really has none."], "caution": "The crystal's structure or ground state is in some doubt; see the notes after the results.", "structure": {"cell": {"a": 8.484, "b": 8.5, "c": 8.668, "alpha": 95.54, "beta": 112.82, "gamma": 96.18}, "sites": [["Cs", "2i", 0.1343, 0.3636, 0.1188], ["Cs", "2i", 0.2388, 0.9956, 0.7409], ["Cs", "2i", 0.3187, 0.5033, 0.6737], ["Pu", "2i", 0.3228, 0.8615, 0.3124], ["S", "2i", 0.0485, 0.7212, 0.338], ["S", "2i", 0.3411, 0.7269, 0.0381], ["S", "2i", 0.4031, 0.1833, 0.4169]], "relaxed_in": "r²SCAN+rVV10", "starting_structure": "a calculated one from the Alexandria database"}, "values": {"filled_shells": {"Cs 5p": {"electrons_per_atom": 5.9, "centre_eV": -9.3, "lower_mark_eV": -9.7, "upper_mark_eV": -9.0}, "Pu 6d": {"electrons_per_atom": 2.2, "centre_eV": null, "lower_mark_eV": null, "upper_mark_eV": -1.8}, "Pu 5f": {"electrons_per_atom": 5.3, "centre_eV": -0.86, "lower_mark_eV": -2.2, "upper_mark_eV": 0.0}, "S 3p": {"electrons_per_atom": 4.9, "centre_eV": -2.27, "lower_mark_eV": -3.2, "upper_mark_eV": -1.7}}, "shares_within_0.3_eV_of_the_valence_band_top_percent": {"Pu 5f": 91, "S 3p": 5, "Pu 6d": 2, "the rest": 2}, "shares_within_0.3_eV_of_the_conduction_band_bottom_percent": {"Pu 5f": 89, "S 3p": 7, "Pu 6d": 1, "the rest": 2}, "shares_of_the_highest_filled_state_percent": {"Pu 5f": 92, "Pu 6d": 4, "S 3p": 2, "the rest": 2}, "shares_of_the_lowest_empty_state_percent": {"Pu 5f": 91, "S 3p": 4, "Pu 6d": 3, "the rest": 2}}, "ground_state": {"method": "r²SCAN+rVV10", "program": "our DFT code", "energy_above_hull_meV_per_atom": 99, "magnetic_order": "antiferromagnetic", "kind_of_order_is_decided_in_this_method": false}, "notes_on_the_results": {"notes": ["Part of Pu 6d lies far down, among the s bands, which pull its lower mark down to −12.0 eV, and can pull its centre too, which comes out at −4.14 eV, so neither is given as a value.", "The highest energy at which Cs 5p holds most of the states is −8.90 eV, and the next band begins 5.25 eV above that.", "The remaining notes are on the crystal's structure and ground state.", "The crystal's relaxation began in space group C2/m with 14 atoms in the primitive cell, and didn't keep that symmetry.", "The ground state's moments on plutonium are the spins alone, without the orbital moments that spin–orbit coupling brings. The real moments on plutonium, and their order, may be quite different, or they may vanish.", "The magnetic order is undecided, since the lowest states are too close to rank with confidence."]}, "run_times": {"this_property": ["Our DFT code, r²SCAN+rVV10 single point with density of states (28 atoms, 48 k-points, 196-point k-mesh for the density of states, spin-polarised): 15 min on 16 vCPUs (Intel Xeon)."]}}